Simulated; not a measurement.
{"formula": "CeP5O14", "space_group": "P1", "property": "magnetic ground state among collinear orders", "method": {"name": "r²SCAN+U (U = 1 eV on Ce)", "program": "dft", "known_error": "On oxides and halides of Ce and uranium we have tested it on only two measured magnets, which are too few to give its error."}, "notes": ["The moments are spins alone, and a site's is that within a sphere whose radius is about 0.4 of its atom's shortest bond.", "A label such as Ce1 counts that element's sites, in the structure's order.", "A real form can lie above another if it is made at high pressure or temperature. DFT can also misrank two forms, as r²SCAN puts rutile above anatase, and hcp Co above bcc.", "The electrons with a U may settle in several states, and this is the lowest that a search found in this cell. The moment on Ce is the spin alone, without the orbital moment, which opposes the spin and is usually larger.", "In our tests on UO₂, CeO₂ and CeF₃, the gap in r²SCAN+U was about 1 to 3 eV too narrow (against the measured gaps in Chen and Kaltsoyannis, J. Phys. Chem. C 126, 11426, 2022; Lukens et al., Chemical Science, 2023; and Itoh et al., Journal of Luminescence, 2009)."], "caution": "Some of these results are doubtful; see the notes after them.", "structure": {"cell": {"a": 7.257, "b": 8.97, "c": 9.269, "alpha": 82.25, "beta": 77.06, "gamma": 69.5}, "sites": [["Ce", "1a", -0.0098, 0.0034, 0], ["Ce", "1a", 0.4656, 0.5055, 0.4661], ["P", "1a", 0.2612, 0.4036, 0.157], ["P", "1a", 0.3175, 0.9559, 0.4339], ["P", "1a", 0.3603, 0.12, 0.6725], ["P", "1a", 0.3728, 0.5888, 0.8802], ["P", "1a", 0.4258, 0.0601, 0.1272], ["P", "1a", 0.7858, 0.9383, 0.6795], ["P", "1a", 0.7999, 0.467, 0.9085], ["P", "1a", 0.8449, 0.6243, 0.1465], ["P", "1a", 0.8824, 0.605, 0.6009], ["P", "1a", 0.8947, 0.1148, 0.405], ["O", "1a", 0.0381, 0.5031, 0.2105], ["O", "1a", 0.0892, 0.5921, 0.5282], ["O", "1a", 0.1081, 0.0922, 0.4464], ["O", "1a", 0.1967, 0.1213, 0.8], ["O", "1a", 0.2245, 0.744, 0.9238], ["O", "1a", 0.2499, 0.2333, 0.1548], ["O", "1a", 0.3097, 0.7958, 0.4298], ["O", "1a", 0.3208, 0.4461, 0.9876], ["O", "1a", 0.3258, 0.9611, 0.0818], ["O", "1a", 0.3624, 0.2634, 0.5745], ["O", "1a", 0.3924, 0.4171, 0.2502], ["O", "1a", 0.3974, 0.972, 0.5715], ["O", "1a", 0.4135, 0.5361, 0.7286], ["O", "1a", 0.4575, 0.01, 0.2988], ["O", "1a", 0.5666, 0.0456, 0.7363], ["O", "1a", 0.577, 0.5819, 0.9258], ["O", "1a", 0.612, 0.0844, 0.043], ["O", "1a", 0.6677, 0.5855, 0.2301], ["O", "1a", 0.7333, 0.6008, 0.5181], ["O", "1a", 0.7609, 0.2703, 0.4607], ["O", "1a", 0.7797, 0.765, 0.6969], ["O", "1a", 0.8276, 0.304, 0.972], ["O", "1a", 0.8339, 0.9712, 0.5066], ["O", "1a", 0.8588, 0.786, 0.1311], ["O", "1a", 0.898, 0.5636, 0.9782], ["O", "1a", 0.8938, 0.4725, 0.74], ["O", "1a", 0.9201, 0.0768, 0.2507], ["O", "1a", 0.9241, 0.9641, 0.7592]], "relaxed_in": "r²SCAN+U (U = 1 eV on Ce)", "starting_structure": "a measured one from the Crystallography Open Database"}, "values": {"magnetic_order": "ferromagnetic", "kind_of_order_is_decided_in_this_method": false, "net_moment_μB_per_formula_unit": 1.0, "magnetisation_T": 0.042, "site_moments_μB": {"Ce1": 0.95, "Ce2": 0.95}, "list_of_orders": [{"order": "spins opposed in none of the Ce1–Ce2 pairs at 6.27 Å, all at 6.42 Å, none at 6.62 Å and none at 7.24 Å", "energy_meV_per_magnetic_atom": -0.3}, {"order": "spins opposed in all of the Ce1–Ce2 pairs at 6.27 Å, none at 6.42 Å, all at 6.62 Å and all at 7.24 Å", "energy_meV_per_magnetic_atom": -0.2}, {"order": "spins opposed in all of the Ce1–Ce2 pairs at 6.27 Å, none at 6.42 Å, none at 6.62 Å and all at 7.24 Å", "energy_meV_per_magnetic_atom": -0.1}, {"order": "spins opposed in none of the Ce1–Ce2 pairs at 6.27 Å, none at 6.42 Å, all at 6.62 Å and all at 7.24 Å", "energy_meV_per_magnetic_atom": -0.1}, {"order": "parallel spins", "energy_meV_per_magnetic_atom": 0}]}, "ground_state": {"method": "r²SCAN+U", "program": "dft", "energy_above_hull_meV_per_atom": 7}, "notes_on_the_results": {"notes": ["By their coarse meshes of k-points, the list's energies can be several meV off.", "The lowest orders that were compared lie within 1 meV per magnetic atom of each other, so in this method the crystal would order only below about 10 K, if at all, unless other pairs of spins couple more strongly.", "The crystal lies 7 meV per atom above another structure of this formula, one from the Materials Project in space group P2_1/c.", "The magnetic order is undecided, since the lowest states are too close to rank with confidence. One of them has opposed spins and no net moment, and the values are for another.", "This is the lowest state found from 17 collinear starts. The list's distances and energies, per Ce, are from rougher runs with fewer k-points, on the structure relaxed from parallel spins. With the full k-points, and relaxed only where that promised a gain, the best other state lies within 0.1 meV per Ce of it. The list leaves out further states, from −0.1 up."]}}